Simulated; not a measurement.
{"formula": "NaSm3GeS7", "space_group": "P6_3", "property": "effective masses", "method": {"name": "r²SCAN without spin–orbit coupling or phonons, as the bare bands' conductivity masses, averaged over each edge's carriers at 300 K", "program": "Our DFT code and BoltzTraP2 26.3.1", "known_error": "We have no test with 4f electrons in the core, and in our tests against HSE06 with spin–orbit coupling, r²SCAN's mean masses were 8% off for the electrons of 12 semiconductors and 13% off for the holes of nine, which were mostly too light."}, "notes": ["A carrier's mass is the harmonic mean over directions.", "The distance to the next band is the least at one k-point, among the states within 0.1 eV of the edge.", "Real 4f levels, which are left out, can lie within the gap, and then take the place of a band edge.", "Coordinates of k are in the reciprocal axes of the conventional cell.", "The remaining notes are on the crystal's structure and ground state.", "Sm is calculated as trivalent, with its 4f electrons held in the core, so their moment and levels are left out. Its PAW file is pslibrary's, regenerated with an added f projector that was set by agreement with VASP.", "Sm's empty 4f level may really lie below the conduction band, and narrow the gap.", "The gap in r²SCAN is usually too narrow, unless a real 4f level lies inside it."], "values": {"electron_mass_mₑ": 0.95, "electron_masses_by_direction_mₑ": {"in the ab plane": 1.2, "along c": 0.64}, "electron_density_of_states_mass_mₑ": 1.5, "effective_density_of_conduction_states_at_300_K_per_cm3": 4.5e+19, "conduction_bottom_at": "K", "distance_to_the_next_conduction_band_eV": 0.26, "hole_mass_mₑ": 1.7, "hole_masses_by_direction_mₑ": {"in the ab plane": 1.6, "along c": 1.7}, "hole_density_of_states_mass_mₑ": 2.3, "effective_density_of_valence_states_at_300_K_per_cm3": 8.9e+19, "valence_top_at": "near k = (0, 0, 0.05)", "distance_to_the_next_valence_band_eV": 0.0}, "structure": {"cell": {"a": 10.135, "c": 5.831}, "sites": [["Na", "2a", 0, 0, 0], ["Sm", "6c", 0.1298, 0.361, 0.2769], ["Ge", "2b", "1/3", "2/3", 0.8605], ["S", "2b", "1/3", "2/3", 0.4856], ["S", "6c", 0.0951, 0.2595, 0.7474], ["S", "6c", 0.1046, 0.5849, 0.017]], "relaxed_in": "r²SCAN", "starting_structure": "a calculated one from the Materials Project"}, "ground_state": {"method": "r²SCAN", "program": "our DFT code", "energy_above_hull_meV_per_atom": 18, "magnetic_order_without_4f_moments": "none"}, "run_times": {"this_property": ["Our DFT code, r²SCAN single point with band energies, 6 runs (24 atoms, 36 k-points): from 12 s (bands at 16 k-points) to 86 s (bands at 320 k-points) on 16 vCPUs (AMD EPYC), summing to 5.7 min.", "Our DFT code, r²SCAN single point with band energies (24 atoms, 36 k-points, bands at 1 k-point): 24 s on 4 vCPUs (AMD EPYC).", "BoltzTraP2, band interpolation and Boltzmann transport (24 atoms, 8 bands, 490 irreducible k-points): 12 s on 4 vCPUs (Intel Xeon).", "Together these used 93 vCPU-minutes."]}}